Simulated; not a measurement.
{"formula": "Li4PtCrO6", "space_group": "C2", "property": "effective masses", "method": {"name": "r²SCAN without spin–orbit coupling or phonons, as the bare bands' conductivity masses, averaged over each edge's carriers at 300 K", "program": "The DFT code and BoltzTraP2 26.3.1"}, "notes": ["A carrier's mass is the harmonic mean over directions.", "The distance to the next band is the least at one k-point, among the states within 0.1 eV of the edge.", "A density-of-states mass is that of one band with both spins which would hold as many carriers.", "The moments are held in their order, which a real crystal may have lost at 300 K. Another order, even of nearly the same energy, can halve or double a heavy mass.", "Coordinates of k are in the reciprocal axes of the conventional cell.", "The remaining notes are on the crystal's structure and ground state.", "r²SCAN can choose the wrong magnetic order, or give one to a crystal that really has none."], "caution": "Some of these results are doubtful; see the notes after them.", "structure": {"cell": {"a": 5.03, "b": 8.751, "c": 5.047, "beta": 109.48}, "sites": [["Li", "2a", 0, 0, 0], ["Li", "2a", 0, 0.3204, 0], ["Li", "2a", 0, 0.656, 0], ["Li", "2b", 0, 0.1563, 0.5], ["Pt", "2b", 0, 0.4921, 0.5], ["Cr", "2b", 0, 0.8241, 0.5], ["O", "4c", 0.2287, 0.6646, 0.7334], ["O", "4c", 0.2389, 0.8284, 0.274], ["O", "4c", 0.2583, 0.4808, 0.267]], "relaxed_in": "r²SCAN", "starting_structure": "a calculated one from the Open Quantum Materials Database"}, "values": {"electron_mass_mₑ": 4.8, "electron_masses_by_direction_mₑ": {"at 2° from c": 3.5, "at 2° from the normal to the bc plane": 5.8, "along b": 6.0}, "electron_density_of_states_mass_mₑ": 2.6, "effective_density_of_conduction_states_at_300_K_per_cm3": 1e+20, "conduction_bottom_at": "Γ", "distance_to_the_next_conduction_band_of_its_spin_eV": 2.56, "distance_to_the_conduction_bottom_of_the_other_spin_eV": 1.74, "hole_mass_mₑ": 3.9, "hole_masses_by_direction_mₑ": {"at 2° from a": 2.7, "along b": 4.1, "at 2° from the normal to the ab plane": 6.7}, "hole_density_of_states_mass_mₑ": 2.5, "effective_density_of_valence_states_at_300_K_per_cm3": 1e+20, "valence_top_at": "zone-boundary point k = (0, 1, 0)", "distance_to_the_next_valence_band_of_its_spin_eV": 0.13, "distance_to_the_valence_top_of_the_other_spin_eV": 0.29}, "ground_state": {"method": "r²SCAN", "program": "dft", "energy_above_hull_meV_per_atom": 36, "magnetic_order": "ferromagnetic", "kind_of_order_is_decided_in_this_method": false}, "notes_on_the_results": {"notes": ["The gap of these bands, 0.15 eV, is well under HSE06's, 1.79, but HSE06 can overstate the gaps of such compounds, so either may be the nearer.", "The real crystal may be a metal, without these band edges.", "The remaining notes are on the crystal's structure and ground state.", "The magnetic order is undecided, since the lowest states are too close to rank with confidence.", "The gap depends on the order: in r²SCAN and on the same k-points, another state, with opposed spins and no net moment, has a gap that is 0.13 eV wider.", "Without a U, the gap in r²SCAN of a compound with moments on an open d shell can be several times too narrow."], "on_the_method": {"known_error": "We have no test on magnets or on bands as narrow as its electrons' and holes', whose masses depend strongly on the functional, and whose real carriers often hop as small polarons."}}, "run_times": {"this_property": ["r²SCAN single point with band energies, 4 runs (12 atoms, 450 k-points, spin-polarised): from 16 s (bands at 296 k-points) to 51 s (bands at 320 k-points) on 16 vCPUs, summing to 1.9 min.", "BoltzTraP2, band interpolation and Boltzmann transport (12 atoms, 5 bands, 406 irreducible k-points): 5 s on 4 vCPUs (AMD EPYC).", "Together these used 32 vCPU-minutes."]}}